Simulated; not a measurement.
{"material": "amorphous Al₀.₆Sc₀.₄O₁.₅ on 4H-SiC", "family": "amorphous insulators on GaN and silicon carbide", "design": {"channel": "4H-SiC", "host": "Al", "guest": "Sc", "share": 0.4, "nitrogen": 0}, "what": "one cell of amorphous Al₀.₆Sc₀.₄O₁.₅", "formula": "Al29Sc19O72", "method": "Quenched from the melt with the learned potential PET-MAD, which also gave the vibrations, and relaxed with its cell in r²SCAN (our DFT code). The gap with vibrations is from one snapshot, so its difference from the gap at rest is noisy. A gap is at Γ. It passes over one filled level for every 20 anions, and up to as many empty ones that are spread over fewer than ten atoms. Our DFT code is version 0.2.0, and VASP is version 6.6.1, in our patched build r10. PET-MAD gives forces in two ways, as the gradient of its energy and by a quicker direct prediction, which needn't agree with it. This cell was quenched with the gradient, and the glasses in the method's own check against measurements with the direct forces. The optical permittivity is from r²SCAN in VASP.", "check_against_measurements": {"summary": "Barriers for holes were compared with 18 photoemission values from three groups, mostly of simple oxides on GaN. A change of insulator within one group's values was 0.63 eV off, against 1.03 eV for predicting no change, but among the metal oxides alone it was hardly better than predicting no change. Barriers for electrons failed the same check (1.6 eV off, no better than no change), and oxynitrides, the interface's own dipole and the other properties are unchecked.", "properties": {"barrier for holes": {"bar": "missed, with an error in a change of 0.63 eV, where 0.5 was allowed and predicting no change gives 1.03", "least_change_taken_as_resolved": "0.65 eV"}}, "failed": {"barrier for electrons": "an error in a change of 1.63 eV, against a bar of 0.50 and 1.60 for predicting no change"}}, "known_limit": "Against 12 measured cases on GaN and SiC, ten of this method's conduction edges were within about 0.8 eV, as often high as low. MgO's was about 3 eV too low, and that of an oxide of Al and Ti 1.5 eV too high. So a change in the barrier for electrons between insulators was no better than predicting none.", "caveats": ["By our own rule, a cell is partly crystallised if its cations' strongest Bragg peak is over half a perfect crystal's. Glassy ones have 0.15 to 0.4 of it, and some lie between.", "The hybrid's gaps of these glasses can miss those of real films by about 2 eV either way. Silica's is 9.9 eV against a measured 8.9 (Afanas'ev and Stesmans, 2000), and MgO's barriers on GaN are 2.3 eV for holes and 0.1 for electrons, against a measured 1.2 and 2.8 (Supardan and colleagues, 2019)."], "quench_ps": 14.7, "partly_crystallised": false, "density_g_cm3": 3.344, "optical_permittivity_zz": 3.328, "gap_ev": {"r2scan": 4.696, "hse06": 5.771, "dielectric_dependent_pbe0": 7.005, "dielectric_dependent_pbe0_with_vibrations": 6.682}, "cations": {"Al": {"anions_around": 4.345, "median_bond_angstrom": 1.796}, "Sc": {"anions_around": 6.0, "median_bond_angstrom": 2.111}}, "largest_force_left_ev_angstrom": 0.032, "structure_from_learned_potential": {"lattice_angstrom": [[11.165, 0.0, 0.0], [0.0, 11.165, 0.0], [0.0, 0.0, 11.165]], "sites_fractional": [["O", 0.1798, 0.5822, 0.6563], ["Al", 0.1659, 0.5114, 0.1445], ["Sc", 0.2297, 0.1931, 0.7542], ["Al", 0.0158, 0.8906, 0.8323], ["Sc", 0.6453, 0.693, 0.15], ["O", 0.345, 0.3944, 0.9167], ["O", 0.9109, 0.7845, 0.8945], ["O", 0.1898, 0.9823, 0.4923], ["O", 0.8603, 0.4778, 0.4037], ["Al", 0.1129, 0.7156, 0.3382], ["O", 0.178, 0.3613, 0.2307], ["Al", 0.2122, 0.4439, 0.5849], ["O", 0.3246, 0.5367, 0.1522], ["O", 0.1492, 0.3629, 0.7344], ["Sc", 0.7343, 0.1111, 0.4507], ["Al", 0.7163, 0.4307, 0.339], ["O", 0.1403, 0.6813, 0.0724], ["Al", 0.5723, 0.6835, 0.4328], ["O", 0.9411, 0.3868, 0.187], ["Sc", 0.5773, 0.8823, 0.6254], ["O", 0.2392, 0.1532, 0.9366], ["O", 0.4319, 0.1854, 0.1673], ["O", 0.5385, 0.3127, 0.6414], ["O", 0.548, 0.7278, 0.7251], ["O", 0.7451, 0.8799, 0.7131], ["O", 0.7441, 0.5594, 0.2249], ["Sc", 0.9982, 0.79, 0.0924], ["O", 0.265, 0.7571, 0.2957], ["Sc", 0.7198, 0.3107, 0.6263], ["O", 0.0889, 0.3788, 0.5086], ["O", 0.2436, 0.1977, 0.36], ["O", 0.4469, 0.6286, 0.5199], ["Al", 0.631, 0.5955, 0.7567], ["O", 0.9316, 0.7046, 0.605], ["O", 0.1048, 0.9117, 0.9799], ["O", 0.699, 0.294, 0.4359], ["O", 0.196, 0.011, 0.7405], ["O", 0.6603, 0.8249, 0.9833], ["Al", 0.8633, 0.5131, 0.139], ["Sc", 0.5024, 0.9081, 0.9991], ["O", 0.302, 0.6266, 0.8641], ["O", 0.6264, 0.5273, 0.4285], ["Sc", 0.4109, 0.2177, 0.9806], ["Al", 0.656, 0.4098, 0.063], ["Al", 0.3654, 0.0493, 0.2197], ["Sc", 0.1022, 0.1908, 0.2494], ["Al", 0.8432, 0.8407, 0.5833], ["Al", 0.7518, 0.8067, 0.8563], ["Sc", 0.0198, 0.423, 0.3491], ["O", 0.0248, 0.1448, 0.0769], ["O", 0.9844, 0.224, 0.3751], ["O", 0.4585, 0.3207, 0.3572], ["O", 0.4157, 0.2181, 0.7942], ["Al", 0.9888, 0.3877, 0.7502], ["O", 0.7187, 0.1937, 0.7821], ["O", 0.5456, 0.0793, 0.9607], ["Al", 0.664, 0.1804, 0.9303], ["Al", 0.3711, 0.6821, 0.204], ["O", 0.4062, 0.7335, 0.0558], ["O", 0.5224, 0.8461, 0.4453], ["O", 0.067, 0.1631, 0.6329], ["O", 0.699, 0.4962, 0.6573], ["Al", 0.0908, 0.7086, 0.6365], ["Al", 0.0984, 0.0102, 0.6147], ["O", 0.3836, 0.0063, 0.3722], ["Al", 0.5544, 0.2306, 0.2681], ["Al", 0.8485, 0.8801, 0.2946], ["O", 0.5844, 0.5491, 0.0554], ["O", 0.5147, 0.5139, 0.8175], ["O", 0.9811, 0.7867, 0.2801], ["O", 0.8989, 0.6423, 0.0614], ["Sc", 0.4748, 0.4392, 0.5028], ["O", 0.9177, 0.0112, 0.8909], ["Sc", 0.2407, 0.7691, 0.9507], ["O", 0.4704, 0.9361, 0.1759], ["Al", 0.3308, 0.9288, 0.7478], ["Al", 0.2935, 0.0976, 0.4637], ["O", 0.579, 0.3103, 0.9692], ["Sc", 0.8082, 0.5758, 0.5423], ["Sc", 0.3798, 0.6422, 0.6865], ["O", 0.1411, 0.7499, 0.4893], ["O", 0.2174, 0.0481, 0.168], ["Al", 0.1545, 0.0575, 0.0244], ["O", 0.714, 0.7329, 0.52], ["Al", 0.9807, 0.258, 0.5342], ["Al", 0.8927, 0.619, 0.9029], ["O", 0.5139, 0.6827, 0.275], ["Al", 0.8908, 0.0572, 0.0415], ["O", 0.8374, 0.9368, 0.4453], ["Al", 0.4889, 0.1499, 0.6571], ["O", 0.3576, 0.4473, 0.6618], ["O", 0.6961, 0.8414, 0.2625], ["O", 0.8899, 0.9459, 0.1505], ["O", 0.7506, 0.6457, 0.8415], ["Al", 0.5636, 0.9311, 0.3088], ["O", 0.6089, 0.0806, 0.567], ["O", 0.3339, 0.815, 0.6384], ["Sc", 0.949, 0.314, 0.0166], ["O", 0.1212, 0.7825, 0.7781], ["O", 0.6536, 0.3432, 0.2094], ["O", 0.7916, 0.175, 0.0248], ["O", 0.2967, 0.4483, 0.4463], ["Sc", 0.3122, 0.8361, 0.4587], ["O", 0.8471, 0.1687, 0.5786], ["O", 0.9576, 0.265, 0.8428], ["Al", 0.447, 0.3764, 0.7732], ["O", 0.3393, 0.1669, 0.5928], ["O", 0.4672, 0.9964, 0.7116], ["Al", 0.3026, 0.3429, 0.3317], ["O", 0.3511, 0.8997, 0.8991], ["O", 0.8052, 0.4354, 0.0089], ["O", 0.1028, 0.4389, 0.0146], ["Sc", 0.8824, 0.123, 0.7521], ["O", 0.9892, 0.5258, 0.8249], ["Sc", 0.4239, 0.5511, 0.9839], ["Sc", 0.1848, 0.4891, 0.8617], ["O", 0.0931, 0.5715, 0.2788], ["O", 0.6175, 0.0857, 0.3083], ["O", 0.9695, 0.9371, 0.6702], ["O", 0.898, 0.3784, 0.6265]]}, "structure_after_r2scan": {"lattice_angstrom": [[11.159, 0.087, 0.057], [0.087, 11.119, -0.003], [0.057, -0.003, 11.163]], "sites_fractional": [["O", 0.1773, 0.5805, 0.6592], ["Al", 0.1667, 0.5124, 0.1438], ["Sc", 0.2303, 0.1926, 0.7535], ["Al", 0.0133, 0.8887, 0.8338], ["Sc", 0.6458, 0.6942, 0.1492], ["O", 0.3451, 0.3946, 0.9146], ["O", 0.9101, 0.7821, 0.8969], ["O", 0.1938, 0.9808, 0.4938], ["O", 0.8594, 0.4788, 0.4043], ["Al", 0.1137, 0.7167, 0.3384], ["O", 0.1791, 0.3611, 0.2312], ["Al", 0.2113, 0.443, 0.5854], ["O", 0.3253, 0.5365, 0.151], ["O", 0.1507, 0.3626, 0.734], ["Sc", 0.7362, 0.1124, 0.4483], ["Al", 0.7156, 0.4307, 0.3399], ["O", 0.1393, 0.6789, 0.07], ["Al", 0.5703, 0.684, 0.4317], ["O", 0.9422, 0.3857, 0.1883], ["Sc", 0.5829, 0.8815, 0.6226], ["O", 0.2396, 0.1547, 0.9368], ["O", 0.4311, 0.1865, 0.1655], ["O", 0.5386, 0.312, 0.6396], ["O", 0.5455, 0.7285, 0.7253], ["O", 0.747, 0.8787, 0.7145], ["O", 0.741, 0.5577, 0.2265], ["Sc", 0.9969, 0.79, 0.0921], ["O", 0.2646, 0.7572, 0.295], ["Sc", 0.7202, 0.3111, 0.6268], ["O", 0.0889, 0.3783, 0.5092], ["O", 0.246, 0.1946, 0.3574], ["O", 0.4405, 0.6326, 0.516], ["Al", 0.6302, 0.5965, 0.7584], ["O", 0.9317, 0.7047, 0.6042], ["O", 0.1028, 0.9119, 0.9805], ["O", 0.701, 0.296, 0.4376], ["O", 0.1964, 0.0117, 0.7414], ["O", 0.6601, 0.8239, 0.985], ["Al", 0.8632, 0.5131, 0.1426], ["Sc", 0.5017, 0.9091, 0.9974], ["O", 0.3022, 0.6268, 0.8639], ["O", 0.6236, 0.5278, 0.4297], ["Sc", 0.4098, 0.219, 0.9791], ["Al", 0.6573, 0.4108, 0.0633], ["Al", 0.3652, 0.0509, 0.2192], ["Sc", 0.104, 0.1904, 0.2477], ["Al", 0.8457, 0.8427, 0.584], ["Al", 0.7529, 0.8067, 0.8579], ["Sc", 0.0205, 0.4238, 0.3502], ["O", 0.0245, 0.144, 0.0766], ["O", 0.9869, 0.2243, 0.3754], ["O", 0.4583, 0.3197, 0.3563], ["O", 0.4169, 0.2172, 0.7926], ["Al", 0.9897, 0.3869, 0.7505], ["O", 0.7206, 0.1953, 0.7829], ["O", 0.5462, 0.0802, 0.9576], ["Al", 0.6644, 0.1814, 0.9308], ["Al", 0.3715, 0.6816, 0.2027], ["O", 0.4043, 0.7342, 0.0547], ["O", 0.5217, 0.8457, 0.4459], ["O", 0.0667, 0.163, 0.6341], ["O", 0.6985, 0.4972, 0.6579], ["Al", 0.0903, 0.709, 0.6376], ["Al", 0.1005, 0.0094, 0.6159], ["O", 0.3889, 0.0058, 0.3703], ["Al", 0.5539, 0.2304, 0.264], ["Al", 0.8467, 0.8798, 0.2948], ["O", 0.5853, 0.5515, 0.0533], ["O", 0.5139, 0.5133, 0.8152], ["O", 0.9822, 0.7887, 0.2803], ["O", 0.8956, 0.6435, 0.0658], ["Sc", 0.4727, 0.4396, 0.5007], ["O", 0.9153, 0.0111, 0.891], ["Sc", 0.2409, 0.7705, 0.9511], ["O", 0.4722, 0.9375, 0.1739], ["Al", 0.3317, 0.9282, 0.748], ["Al", 0.2961, 0.0953, 0.4632], ["O", 0.5788, 0.3126, 0.9704], ["Sc", 0.8077, 0.5775, 0.5437], ["Sc", 0.38, 0.6417, 0.6873], ["O", 0.1415, 0.7476, 0.4897], ["O", 0.2187, 0.0465, 0.1659], ["Al", 0.1557, 0.0568, 0.0231], ["O", 0.7117, 0.7348, 0.5219], ["Al", 0.9809, 0.2574, 0.5341], ["Al", 0.8885, 0.615, 0.9079], ["O", 0.513, 0.6837, 0.2737], ["Al", 0.8899, 0.0586, 0.0424], ["O", 0.8372, 0.9363, 0.4459], ["Al", 0.4897, 0.1484, 0.6549], ["O", 0.3574, 0.4479, 0.661], ["O", 0.6951, 0.8408, 0.2648], ["O", 0.8869, 0.9467, 0.151], ["O", 0.7491, 0.6457, 0.8428], ["Al", 0.5603, 0.9336, 0.31], ["O", 0.6116, 0.0786, 0.5665], ["O", 0.3277, 0.8126, 0.6415], ["Sc", 0.9531, 0.3153, 0.0164], ["O", 0.1195, 0.7815, 0.779], ["O", 0.6537, 0.3432, 0.2094], ["O", 0.7899, 0.1774, 0.0264], ["O", 0.295, 0.4477, 0.4462], ["Sc", 0.3146, 0.8286, 0.4613], ["O", 0.8477, 0.1674, 0.5773], ["O", 0.9607, 0.2643, 0.8439], ["Al", 0.4469, 0.3759, 0.7714], ["O", 0.3404, 0.1675, 0.5907], ["O", 0.4662, 0.9941, 0.7076], ["Al", 0.3023, 0.3412, 0.3321], ["O", 0.3495, 0.9029, 0.9001], ["O", 0.8075, 0.4388, 0.0093], ["O", 0.1042, 0.4376, 0.0153], ["Sc", 0.885, 0.1244, 0.7512], ["O", 0.9877, 0.5241, 0.8271], ["Sc", 0.4243, 0.5502, 0.9829], ["Sc", 0.1839, 0.4918, 0.8605], ["O", 0.0926, 0.5726, 0.2785], ["O", 0.6186, 0.087, 0.3074], ["O", 0.9706, 0.9372, 0.6701], ["O", 0.8985, 0.3762, 0.6286]]}, "run_times": ["r²SCAN and HSE06 on the channel's crystal in our DFT code (8 atoms): 8 s on 16 vCPUs (Intel Xeon).", "melt and quench of the insulator on the channel with PET-MAD, 10 runs (285 atoms): 1,368 to 2,111 s each on 16 vCPUs (AMD EPYC).", "r²SCAN relaxation of the stack in our DFT code, 10 runs (381 atoms): 144 to 505 s each on 16 vCPUs (AMD EPYC, Intel Xeon).", "melt, quench and vibrations of the glass with PET-MAD, on its energy's gradient, 6 runs (120 atoms): 4,727 to 6,470 s each on 4 vCPUs (AMD EPYC).", "r²SCAN relaxation of the glass in our DFT code, 6 runs (120 atoms): 96 to 236 s each on 16 vCPUs (AMD EPYC, Intel Xeon).", "levels of the glass in our DFT code, once with HSE06 and twice with dielectric-dependent PBE0, 6 runs (120 atoms): 203 to 585 s each on 16 vCPUs (AMD EPYC, Intel Xeon)."]}